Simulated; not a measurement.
{"formula": "Mn2GaCr3O8", "space_group": "R-3m", "property": "relaxed structure and formation energy", "method": {"name": "r²SCAN+U (U = 1.7 eV on Mn and 1 eV on Cr)", "program": "dft", "known_error": "On oxides and halides with a U in our tests, it missed measured formation enthalpies by 0.03 eV per atom and volumes by 1% on average. Its competing phases and elements may have used any of our builds. Put on one zero, their energies agreed within 0.13 meV per atom in nine of ten, but about one magnetic run in fifty ended in another state."}, "notes": ["A learned potential took the relaxation's first steps, and DFT finished it. No distortion of lower symmetry was looked for, except any that an order of spins or orbitals brings, so the crystal may be unstable against one.", "The hull is built from a list of measured and predicted phases of these elements, in the same method. Most of those were relaxed by a learned potential and then loosely by DFT, which in a few left the potential's cell as it was.", "The energies of the metals with a U, and of O₂, F₂ and Cl₂, each have a shift that is fitted to measured formation enthalpies.", "A label such as O1 counts that element's sites, in the structure's order.", "The formation energy is relative to Mn's fitted energy, α-Ga, Cr's fitted energy and O₂'s fitted energy.", "Our list of phases has no other structure of this formula, so none was compared.", "In our tests on oxides, the gap in r²SCAN with a U missed measured ones by 0.5 eV on average, and was about as often too wide as too narrow.", "r²SCAN+U can choose the wrong magnetic order, or give one to a crystal that really has none."], "caution": "Some of these results are doubtful; see the notes after them.", "structure": {"cell": {"a": 5.988, "c": 14.586}, "sites": [["Mn", "6c", 0, 0, 0.3755], ["Ga", "3a", 0, 0, 0], ["Cr", "9d", 0.5, 0, 0.5], ["O", "6c", 0, 0, 0.2358], ["O", "18h", 0.1475, 0.8525, 0.0877]], "relaxed_in": "r²SCAN+U (U = 1.7 eV on Mn and 1 eV on Cr)", "before_relaxation": {"source": "a guess, made by putting other elements into another crystal's structure, and relaxing or resizing it with learned potentials", "space_group": "R-3m", "cell": {"a": 5.981, "c": 14.601}, "sites": [["Mn", "6c", 0, 0, 0.3756], ["Ga", "3a", 0, 0, 0], ["Cr", "9d", 0.5, 0, 0.5], ["O", "6c", 0, 0, 0.2366], ["O", "18h", 0.1483, 0.8517, 0.0875]]}}, "values": {"formation_energy_eV_per_atom": -2.293, "energy_above_hull_meV_per_atom": 1, "band_gap_eV": 2.79, "gap_is_direct": false, "least_direct_gap_eV": 2.99, "density_g_per_cm3": 5.1, "volume_Å3_per_atom": 10.78, "magnetic_order": "ferrimagnetic", "kind_of_order_is_decided_in_this_method": true, "net_moment_μB_per_formula_unit": 1.0, "dimensions_of_bonding": 3, "is_polar": false, "nearest_neighbours_Å": {"Ga–O": 1.99, "Cr–O": 2.0, "Mn–O": 2.04}, "neighbours": {"Mn": "4 O at 2.04 Å [MnO₄ tetrahedron]", "Ga": "6 O at 1.99 Å [GaO₆ octahedron, angles 83 to 97°]", "Cr": "6 O at 2.00 Å [CrO₆ octahedron, angles 83 to 97°]", "O1": "3 Cr at 2.00 Å and 1 Mn at 2.04 Å", "O2": "1 Ga at 1.99 Å, 2 Cr at 2.00 Å and 1 Mn at 2.04 Å"}, "shortest_distances_of_other_pairs_Å": {"Ga–Cr": 2.98, "Cr–Cr": 2.99, "Mn–Cr": 3.5, "Mn–Ga": 3.51, "Mn–Mn": 3.63}, "lowest_mixture_of_other_formulas": [{"formula": "MnCr2O4", "space_group": "Fd-3m", "share_of_atoms": 0.75, "formation_energy_eV_per_atom": -2.337, "structure_is_from": "the Materials Project"}, {"formula": "MnGa2O4", "space_group": "Fd-3m", "share_of_atoms": 0.25, "formation_energy_eV_per_atom": -2.165, "structure_is_by_analogy": true}], "energy_above_that_mixture_meV_per_atom": 1}, "notes_on_the_results": {"notes": ["Through its 4 O, Mn shares corners with 3 Ga and 9 Cr. Through its 6 O, Ga shares edges with 6 Cr, and corners with 6 Mn. Through its 6 O, Cr shares edges with 2 Ga and 4 Cr, and corners with 6 Mn.", "The relaxed crystal is itself among the listed phases, one built by analogy with a form of Mn₂FeCr₃O₈.", "In rougher runs, whose k-points may differ, another magnetic order lies only 1.9 meV per Mn or Cr atom above the one that is given, and has a gap in r²SCAN+U that is about 0.3 eV wider.", "Occupations of the d shells' natural orbitals, out of 1 for each spin, with U = 1 eV on Cr and 1.7 eV on Mn: Mn, majority 1.00 × 2, 0.99 × 2, 0.98 and minority 0.08 × 3, 0.03 × 2; Cr, majority 0.99 × 2, 0.98, 0.31, 0.30 and minority 0.24 × 2, 0.10, 0.09, 0.08.", "The band gap runs from the top of the valence bands at Γ in the majority spin to the bottom of the conduction bands at the zone-boundary point k = (0, 0.5, 1) in the other. The least direct gap within one spin lies at the zone-boundary point k = (0, 0.5, 1). Here k is in the reciprocal axes of the conventional cell."]}, "run_times": {"relaxation_and_ground_state": ["The learned potential PET-OMat, first guess at the structure, which DFT may not use (14 atoms): 7 s on 4 vCPUs (Intel Xeon).", "r²SCAN+U single point, 10 runs (spin-polarised): from 8 s (14 atoms, 4×4×4 k-mesh) to 17 s (14 atoms, 4×4×4 k-mesh, light settings) on 4 vCPUs (AMD EPYC), summing to 2.0 min.", "r²SCAN+U single point, 8 runs (spin-polarised): from 6 s (28 atoms, 32 k-points, light settings) to 39 s (28 atoms, 200 k-points) on 16 vCPUs (AMD EPYC), summing to 1.9 min.", "r²SCAN+U relaxation, 2 runs (14 atoms, 4×4×4 k-mesh, spin-polarised, 5 steps): 14 to 17 s each on 4 vCPUs (AMD EPYC).", "r²SCAN+U relaxation (28 atoms, 32 k-points, spin-polarised, 5 steps): 28 s on 16 vCPUs (AMD EPYC).", "r²SCAN+U single point with band energies, 3 runs (14 atoms, 400 k-points, spin-polarised): from 10 s (bands at 30 k-points) to 13 s (bands at 20 k-points) on 16 vCPUs (AMD EPYC), summing to 34 s.", "Together these used 57 vCPU-minutes."]}}